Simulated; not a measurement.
{"formula": "Ba2CuScO4", "space_group": "P4/mmm", "property": "Seebeck coefficient against doping and temperature", "of": {"carriers": "electrons"}, "method": {"name": "Boltzmann equation at a constant relaxation time, on HSE06's bands with spin–orbit coupling, as our own script fitted them to its levels and r²SCAN's", "program": "The DFT code and BoltzTraP2 26.3.1", "known_error": "In our only tests with gaps over 1 eV in r²SCAN, on three oxides and TiCoSb, whose gaps reach 2.2 eV, it fell short of all 14 measured coefficients, typically by a third."}, "notes": ["BoltzTraP2 interpolated the bands from 133 k-points that symmetry leaves distinct, and misses further points near the edges by about 1 meV.", "Each mass is that of one parabolic band with as many electrons and the same conductivity or Seebeck coefficient.", "The values without an axis are for grains of all orientations side by side.", "While one sign of carrier conducts, the coefficient depends on how the relaxation time changes with energy, and not on its length. The second set of values has scattering in proportion to the density of states, which in doped crystals missed measurements by more, nearly always falling short, and sometimes had the wrong sign.", "Doping only moves the Fermi level in the static crystal's bands, which is crude at 10²¹ per cm³. Phonon drag and polarons are left out, and whether the crystal can be so doped or so heated isn't calculated.", "The remaining notes are on the crystal's structure and ground state.", "r²SCAN puts Cu's and Ag's filled d levels too high, so such a compound's gap is typically 0.8 to 1.5 eV too narrow, and can close."], "caution": "Some of these results are doubtful; see the notes after them.", "structure": {"cell": {"a": 4.132, "c": 7.957}, "sites": [["Ba", "2g", 0, 0, 0.2675], ["Cu", "1c", 0.5, 0.5, 0], ["Sc", "1d", 0.5, 0.5, 0.5], ["O", "2e", 0, 0.5, 0.5], ["O", "2h", 0.5, 0.5, 0.2244]], "relaxed_in": "r²SCAN", "starting_structure": "a calculated one from the Materials Project"}, "values": {"net_doping_per_cm3": [1e+18, 1e+19, 1e+20, 1e+21], "seebeck_coefficient_microvolt_per_K": {"300 K": [-606, -408, -217, -73], "600 K": [-697, -499, -304, -127], "900 K": [-746, -548, -351, -163]}, "seebeck_coefficient_with_scattering_by_density_of_states_microvolt_per_K": {"300 K": [-552, -356, -170, -42], "600 K": [-645, -447, -253, -93], "900 K": [-700, -502, -306, -129]}, "seebeck_coefficient_by_axis_microvolt_per_K": {"a": {"300 K": [-610, -413, -222, -81], "600 K": [-706, -508, -313, -135], "900 K": [-754, -556, -358, -168]}, "c": {"300 K": [-593, -395, -203, -45], "600 K": [-668, -469, -273, -93], "900 K": [-716, -518, -321, -140]}}, "conductivity_over_relaxation_time_1e18_per_ohm_m_s": {"300 K": [0.019, 0.19, 1.9, 17], "600 K": [0.018, 0.18, 1.8, 17], "900 K": [0.017, 0.17, 1.7, 16]}, "conductivity_over_relaxation_time_by_axis_1e18_per_ohm_m_s": {"a": {"300 K": [0.02, 0.2, 2.0, 21], "600 K": [0.021, 0.2, 2.1, 21], "900 K": [0.02, 0.2, 2.0, 20]}, "c": {"300 K": [0.016, 0.16, 1.5, 11], "600 K": [0.013, 0.13, 1.2, 9.2], "900 K": [0.01, 0.1, 1.0, 8.2]}}, "fermi_level_above_the_conduction_band_bottom_eV": {"300 K": [-0.12, -0.06, 0.01, 0.14], "600 K": [-0.29, -0.17, -0.05, 0.12], "900 K": [-0.48, -0.31, -0.12, 0.1]}, "conductivity_mass_in_electron_masses": {"300 K": [1.5, 1.5, 1.5, 1.6], "600 K": [1.6, 1.6, 1.6, 1.7], "900 K": [1.7, 1.7, 1.7, 1.8]}, "seebeck_mass_in_electron_masses": {"300 K": [2.4, 2.4, 2.4, 2.5], "600 K": [2.4, 2.4, 2.4, 2.4], "900 K": [2.4, 2.4, 2.4, 2.3]}, "highest_power_factor_over_relaxation_time_1e10_W_per_m_K2_s": {"300 K": 11, "600 K": 27, "900 K": 42}, "doping_at_that_power_factor_per_cm3": {"300 K": 4e+20, "600 K": 8e+20, "900 K": 1e+21}, "seebeck_coefficient_at_that_power_factor_microvolt_per_K": {"300 K": -127, "600 K": -145, "900 K": -163}, "gap_of_these_bands_eV": 3.4}, "ground_state": {"method": "r²SCAN", "program": "dft", "energy_above_hull_meV_per_atom": 0, "magnetic_order": "none"}, "notes_on_the_results": {"notes": ["The bands are r²SCAN's, corrected by a fit to HSE06's own levels at 42 k-points. Near the edges the fit misses a point that is left out of it by about 6 meV, on average.", "The bands have a gap of 3.40 eV, against a gap of 2.32 eV in r²SCAN with spin–orbit coupling.", "Within 0.3 eV of their bottom, the conduction bands have minima at X (2 valleys). Valleys with a barrier of under 15 meV between them count as one.", "The highest power factor is sought among the dopings of 10¹⁷ to 10²¹ per cm³ that give the coefficient the carriers' own sign, and leave the Fermi level within 0.5 eV of the gap. At 900 K it is still rising at one of those limits."]}, "run_times": {"this_property": ["r²SCAN+SOC single point with band energies, 2 runs (8 atoms, 64 k-points): 9 s (bands at 40 k-points) and 16 s (bands at 120 k-points) on 16 vCPUs (Intel Xeon).", "r²SCAN+SOC single point with band energies, 2 runs (8 atoms, 64 k-points): 20 s (bands at 12 k-points) and 29 s (bands at 21 k-points) on 4 vCPUs (Intel Xeon).", "Gaussian-process model of a hybrid's correction to the bands, 3 runs: 1 to 2 s each on 4 vCPUs (AMD EPYC), summing to 4 s.", "HSE06+SOC single point with band energies, 2 runs (8 atoms, 75 k-points, light settings): 50 s (bands at 18 k-points) and 77 s (bands at 12 k-points) on 16 vCPUs (Intel Xeon).", "BoltzTraP2, band interpolation and Boltzmann transport (8 atoms, 7 bands, 133 irreducible k-points): 4 s on 4 vCPUs (AMD EPYC).", "BoltzTraP2, band interpolation and search for valleys (8 atoms, 7 bands, 133 irreducible k-points): 2 s on 4 vCPUs (AMD EPYC).", "Together these used 44 vCPU-minutes."]}}